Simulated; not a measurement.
{"formula": "Ag5ZnAl2", "space_group": "Pbam", "property": "orbital make-up of the electronic states", "method": {"name": "r²SCAN, with Löwdin's projections of the states", "program": "our DFT code", "known_error": "In our tests on 61 crystals, our DFT code and VASP agreed within 0.05 eV on a centre and 1 point on a share nine times in ten, but another choice of orbitals often changes a share by 10 to 60% of itself, and typically moves a centre by 0.1 eV, or by 0.3 for an early metal's d and 0.7 for a metal's p."}, "notes": ["Our DFT code projects the states on free atoms' orbitals, made orthogonal by Löwdin's method, and our own script averages over energy, so counts and shares are approximate.", "A shell's centre is the mean energy of the middle 80% of its filled states, over all its element's atoms, and its marks are the means around their 10% and 90% points. Its count includes its share of the bonds, so a formally empty shell has one too.", "In our tests against measurement (in arXiv:1505.05245 and arXiv:2007.11150), r²SCAN put the d states of Zn and Cd 1.6 to 3.2 eV too high.", "Energies are from the Fermi level, and states are counted down to −12 eV, or −17 for Zn 3d and Al 3p. A shell may have gaps between its marks, so its centre is a mean and needn't be a level. Weight in a distant band can pull a mark far out, and the centre too.", "Densities of states are of both spins, and are converged to about 5%, except beside narrow peaks and in dips. Those at the Fermi level are averaged over about 0.1 eV, so beside a steep edge they take in its tail."], "caution": "Some of these results are doubtful; see the notes after them.", "values": {"filled_shells": {"Ag 4d": {"electrons_per_atom": 9.8, "centre_eV": -5.57, "lower_mark_eV": -6.9, "upper_mark_eV": -4.3}, "Zn 3d": {"electrons_per_atom": 10.0, "centre_eV": -7.98, "lower_mark_eV": -8.2, "upper_mark_eV": -6.9}, "Al 3p": {"electrons_per_atom": 2.7, "centre_eV": -3.64, "lower_mark_eV": -7.3, "upper_mark_eV": -0.6}}, "states_at_the_fermi_level_per_eV_per_atom": 0.22, "mean_states_per_eV_per_atom_in_ranges_from_the_fermi_level": {"−1.5 to 0 eV": 0.27, "−0.3 to 0 eV": 0.24, "0 to 0.3 eV": 0.2, "0 to 1.5 eV": 0.23}, "shares_at_the_fermi_level_percent": {"Al 3p": 44, "Ag 4d": 11, "the rest": 44}, "states_at_the_fermi_level_per_eV_per_atom_of_its_element": {"Ag 4d": 0.039, "Zn 3d": 0.005, "Al 3p": 0.38}}, "structure": {"cell": {"a": 5.559, "b": 10.808, "c": 4.318}, "sites": [["Ag", "2a", 0, 0, 0], ["Ag", "4g", 0.1046, 0.2576, 0], ["Ag", "4h", 0.1714, 0.6134, 0.5], ["Zn", "2c", 0, 0.5, 0], ["Al", "4h", 0.1681, 0.8694, 0.5]], "relaxed_in": "r²SCAN", "starting_structure": "a calculated one from the Alexandria database"}, "ground_state": {"method": "r²SCAN", "program": "our DFT code", "energy_above_hull_meV_per_atom": 26, "magnetic_order": "none"}, "notes_on_the_results": {"notes": ["Within 1.5 eV of the Fermi level the density of states, per eV and atom and averaged over about 0.1 eV, is highest (0.32) at the lower end of that range. Within 1.5 eV of the Fermi level it is lowest (0.16) at +0.45 eV.", "The rest of the states lies in shells that aren't named, such as most elements' outer s, or in no orbital, as between the atoms. At the Fermi level it is so large that the named shells are a poor description. Most metals' empty p shells aren't projected on, so their neighbours' counts and shares take in part of that weight."]}, "run_times": {"this_property": ["Our DFT code, r²SCAN single point with density of states (16 atoms, 224 k-points, 1,080-point k-mesh for the density of states): 36 s on 16 vCPUs (AMD EPYC)."]}}